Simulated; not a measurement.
{"formula": "BiIrS", "space_group": "Pca2_1", "property": "electric field gradients and quadrupole couplings", "method": {"name": "r²SCAN", "program": "dft", "known_error": "These runs use's own PAW data, which differ from the ground state's."}, "notes": ["Spin–orbit coupling is left out, which can move the gradients at and beside Bi and Ir. In our tests it moved some heavy elements' by next to nothing, and Bi's in Bi₂Se₃ by over half."], "caution": "The crystal's structure or ground state is in some doubt; see the notes after the results.", "structure": {"cell": {"a": 6.198, "b": 6.178, "c": 6.202}, "sites": [["Bi", "4a", 0.1243, 0.1339, 0], ["Ir", "4a", 0.0189, 0.7222, 0.1188], ["S", "4a", 0.1194, 0.6218, 0.7451]], "relaxed_in": "r²SCAN", "starting_structure": "a calculated one from the Alexandria database"}, "values": {"sites": {"Bi": {"Vzz_1e21_V_per_m2": 95.6, "asymmetry": 0.04, "Vzz_axis": "towards a neighbouring S", "isotope": "209Bi", "quadrupole_coupling_size_MHz": 975, "highest_NQR_line_MHz": 163}, "Ir": {"Vzz_1e21_V_per_m2": -7.2, "asymmetry": 0.61, "isotope": "191Ir", "quadrupole_coupling_size_MHz": 142, "highest_NQR_line_MHz": 75.3}, "S": {"Vzz_1e21_V_per_m2": 0.84, "asymmetry": 0.67, "isotope": "33S", "quadrupole_coupling_size_MHz": 1.42, "highest_NQR_line_MHz": 0.759}}}, "ground_state": {"method": "r²SCAN", "program": "dft", "energy_above_hull_meV_per_atom": 18, "magnetic_order": "none"}, "notes_on_the_results": {"notes": ["The gradients are for atoms at rest. Vzz is the tensor's principal value of largest size. A coupling is the size of eQVzz/h, for the isotope's tabulated quadrupole moment Q (Stone, IAEA, INDC(NDS)-0833, 2021, and for Bi arXiv:2503.19488).", "Among the atoms of Bi, Vzz lies along 4 different directions.", "By Löwdin's projections in the DFT code, Bi's p orbital along the axis of Vzz holds 0.74 electrons, and the two across it 1.14 each on average. These counts move charge from anions to cations, so they compare only between sites with like neighbours, and to about 0.03 electron. In our tests such counts followed large changes of a gradient, but not always those of about 10%.", "The gradient at Ir is less sure than the known error says.", "The remaining notes are on the crystal's structure and ground state.", "The crystal lies 18 meV per atom above another structure of this formula, one from the Materials Project in space group P2_13.", "Spin–orbit coupling narrows the gap in r²SCAN little, if at all. In our tests on such compounds of Pb, Bi or Po, that gap was typically 20 to 30% narrower than HSE06's, which may itself be too wide."]}, "run_times": {"this_property": ["r²SCAN single point with electric field gradients (12 atoms, 150 k-points): 23 s on 4 vCPUs (Intel Xeon).", "r²SCAN single point (12 atoms, 150 k-points): 33 s on 4 vCPUs (AMD EPYC).", "Together these used 3.7 vCPU-minutes."]}}